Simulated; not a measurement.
{"formula": "Sr3Ni4Zn4", "space_group": "I-43m", "property": "optical response and colour of a metal", "method": {"name": "r²SCAN", "program": "dft", "known_error": "In our tests on 21 metals, its reflectance near 633 nm missed the measured one by 4 percentage points in the median, but by 19 to 28 in copper, TiN and AuAl₂, and in an earlier test by 38 in VN."}, "notes": ["The spectrum is that of independent particles, without local fields or spin–orbit coupling. The free electrons' damping isn't calculated, but taken as 0.1 eV. The transitions between bands are smeared by 0.1 eV, and their lifetimes, which would smooth peaks and dips, are left out.", "A reflectance is a flat surface's at normal incidence, and the colour is that of its mirror reflection in daylight. They and ε are means over polarisations. The film is free-standing and has that mean ε, and the sunlight is AM1.5G. The sphere is far smaller than the wavelength, and a value for a range is a mean over photon energy.", "The lowest plasmon is taken as the first energy at which ε₁ rises through zero with an ε₂ under 2, or under 5 if that zero is sharp. The strongest peak of energy loss can lie far higher. Over 8 eV ε₁ often grazes zero, so the plasmon can be many eV wide, and another zero could have counted. Its energy hasn't been tested against measurement."], "values": {"unscreened_plasma_energy_of_free_electrons_eV": 3.2, "lowest_plasmon_eV": 11.14, "interband_onset_eV": null, "reflectance_percent": {"450 nm": 47, "550 nm": 54, "633 nm": 58, "650 nm": 61}, "permittivity_at_633_nm": {"ε1": -6.0, "ε2": 11}, "interband_ε2": {"0.5 eV": 82, "0.75 eV": 36, "1 eV": 37, "1.25 eV": 22, "1.5 eV": 20, "2 eV": 11, "3 eV": 7.4, "5 eV": 4.4}, "plasmonic_quality_−ε1/ε2_at_633_nm": 0.56, "colour_CIELAB": {"L*": 78, "a*": 0, "b*": 7, "C*": 7}, "sunlight_absorbed_by_an_opaque_piece_percent": 39, "daylight_through_a_10_nm_film_percent": 38, "absorption_of_a_small_sphere_in_water_um2_per_um3": {"400 to 700 nm": 28, "700 to 1350 nm": 6.0}, "mean_interband_ε2_from_800_to_2500_nm": 34}, "structure": {"cell": {"a": 7.524}, "sites": [["Sr", "6b", 0, 0.5, 0.5], ["Ni", "8c", 0.1148, 0.1148, 0.1148], ["Zn", "8c", 0.3003, 0.3003, 0.3003]], "relaxed_in": "r²SCAN", "starting_structure": "a calculated one from the Alexandria database"}, "ground_state": {"method": "r²SCAN", "program": "dft", "energy_above_hull_meV_per_atom": 5, "magnetic_order": "none"}, "notes_on_the_results": {"notes": ["With the transitions between bands, the lowest plasmon lies at 11.14 eV, where the mean ε₁ rises through zero and ε₂, with the free electrons' part, is 0.99.", "The mean ε₂ of the transitions between bands is already over 1 at 0.3 eV, the lowest energy that is looked at, so no onset is given. A clear window, in which it stays under 1 just above the plasmon, is looked for only where the plasmon lies under 5 eV.", "The absorption of a small sphere of it in water has no strong, clear peak between 0.5 and 5 eV, but rises to 83 μm² per μm³ by 5 eV. The sphere's plasmon needs ε₁ near −3.5 and a small ε₂."]}, "run_times": {"this_property": ["r²SCAN single point with independent-particle optics (11 atoms, 7×7×7 k-mesh, 174 bands, k·p interpolation between the k-points): 84 s on 4 vCPUs (AMD EPYC)."]}}